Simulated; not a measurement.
{"formula": "Zn2Mo3O8", "space_group": "P6_3mc", "property": "each d shell's own U and V, and the gap and moments with them", "method": {"name": "linear response for U and V in r²SCAN, starting from the crystal as relaxed in r²SCAN+U (U = 2.7 eV on Mo)", "program": "dft", "settings": {"element": "Mo"}, "run_in": "r²SCAN+U+V", "as_run": ["The DFT code calculated U and V by linear response in r²SCAN, without spin and with no atom moved, and repeated that until they were self-consistent."], "by_quantity": ["band gap: r²SCAN with its own U and V"], "in_general": "U, the repulsion within a d shell, and V, that with the ligands' p shells, come from their occupations' response to shifted levels, self-consistently in r²SCAN, on the ground state's structure and magnetic order. A U belongs to its functional and orbitals, here the 2+ ions'. Gaps missed measured ones by 0.4 eV on average in chlorides, bromides and chalcogenides, and 1 in oxides. MnF₂'s is over 3 eV too narrow. The DFT code calculates the states, their responses and each U and V. Our own scripts take means, gaps and orbitals' shares from its outputs, and the middle of any V that it gives only as a range.", "caveats": ["U and V are calculated, but the orbitals on which they act were chosen here partly for giving gaps nearer to some measured ones, perhaps including this crystal's."]}, "notes": ["The DFT code calculated U and V by linear response in r²SCAN, without spin and with no atom moved, and repeated that until they were self-consistent."], "values": {"mean_U_by_linear_response_in_r²SCAN_in_eV": 4.5, "mean_V_to_the_ligands_by_linear_response_in_r²SCAN_in_eV": 0.94, "band_gap_by_r²SCAN+U+V_in_eV": 3.24, "band_gap_by_r²SCAN+U_with_its_own_U_and_no_V_in_eV": 2.99, "largest_moment_of_an_atom_by_r²SCAN+U+V_in_μB": 0}, "structure": {"cell": {"a": 5.773, "c": 9.91}, "sites": [["Zn", "2b", "1/3", "2/3", 0], ["Zn", "2b", "1/3", "2/3", 0.4318], ["Mo", "6c", 0.1454, 0.8546, 0.6982], ["O", "2a", 0, 0, 0.0554], ["O", "2b", "1/3", "2/3", 0.8039], ["O", "6c", 0.1669, 0.8331, 0.3146], ["O", "6c", 0.4882, 0.5118, 0.5831]], "relaxed_in": "r²SCAN+U (U = 2.7 eV on Mo)", "starting_structure": "a measured one from the Crystallography Open Database"}, "notes_on_the_results": {"notes": ["U: Mo 4.50 eV. V: Mo–O 0.95 eV at 1.95 Å and 1.01 eV at 2.15 Å, with 0.69 to 1.02 eV at lengths between.", "Raising the d levels of one Mo atom drives electrons out of its shell at 0.578 per eV with the potential held, and at 0.166 once the other electrons have responded. U is roughly the difference of those two rates' reciprocals.", "Occupations of the natural d orbitals, out of 1: Mo, 4.10 electrons, 0.62, 0.56, 0.33, 0.30, 0.24 of each spin.", "Band gap: U and V give 3.24 eV, the same U alone gives 2.99 eV, and plain r²SCAN gives 1.92 eV.", "Within 0.3 eV of the k-mesh's band edges, the valence band is 65% Mo d and 30% O p, and the conduction band 76% Mo d and 20% O p. Here d is counted on the 2+ ions' orbitals."]}, "run_times": {"this_calculation": ["r²SCAN+U+V self-consistent Hubbard parameters by DFPT with ground states and bands (26 atoms, 2×2×2 k-mesh, 18-point q-mesh): 20 min on 16 vCPUs (Intel Xeon)."]}}